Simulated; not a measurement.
{"formula": "CsLiRhF6", "space_group": "P312", "property": "effective masses", "method": {"name": "r²SCAN without spin–orbit coupling or phonons, as the bare bands' conductivity masses, averaged over each edge's carriers at 300 K", "program": "The DFT code and BoltzTraP2 26.3.1"}, "notes": ["A carrier's mass is the harmonic mean over directions.", "The distance to the next band is the least at one k-point, among the states within 0.1 eV of the edge.", "The masses are averaged over magnetic domains.", "A density-of-states mass is that of one band with both spins which would hold as many carriers.", "The moments are held in their order, which a real crystal may have lost at 300 K. Another order, even of nearly the same energy, can halve or double a heavy mass.", "Values are capped at 50 mₑ. A heavier mass is only rough, and the interpolation's noise can make it far too light.", "The remaining notes are on the crystal's structure and ground state.", "r²SCAN can choose the wrong magnetic order, or give one to a crystal that really has none."], "caution": "Some of these results are doubtful; see the notes after them.", "values": {"electron_mass_mₑ": 47, "electron_masses_by_direction_mₑ": {"in the ab plane": "over 50", "along c": 27}, "electron_density_of_states_mass_mₑ": 17, "effective_density_of_conduction_states_at_300_K_per_cm3": 1.8e+21, "conduction_bottom_at": "M", "distance_to_the_next_conduction_band_of_its_spin_eV": 2.33, "distance_to_the_conduction_bottom_of_the_other_spin_eV": 2.2, "hole_mass_mₑ": 25, "hole_masses_by_direction_mₑ": {"in the ab plane": 26, "along c": 25}, "hole_density_of_states_mass_mₑ": 11, "effective_density_of_valence_states_at_300_K_per_cm3": 9e+20, "valence_top_at": "M", "distance_to_the_next_valence_band_of_its_spin_eV": 0.01, "distance_to_the_valence_top_of_the_other_spin_eV": 0.28}, "structure": {"cell": {"a": 5.243, "c": 6.625}, "sites": [["Cs", "1a", 0, 0, 0], ["Li", "1d", "1/3", "2/3", 0.5], ["Rh", "1f", "2/3", "1/3", 0.5], ["F", "6l", 0.3777, 0.0184, 0.6633]], "relaxed_in": "r²SCAN", "starting_structure": "a calculated one from the Alexandria database"}, "ground_state": {"method": "r²SCAN", "program": "dft", "energy_above_hull_meV_per_atom": 31, "magnetic_order": "ferromagnetic", "kind_of_order_is_decided_in_this_method": false}, "notes_on_the_results": {"notes": ["Electrons, whose edge lies at M: 73 mₑ in the ab plane and 27.1 along c, with a harmonic mean of 46.7. Their density-of-states mass, that of one band with both spins which would hold as many carriers as all their valleys do, is 17.4 mₑ. At the edge's own wavevector, the next band of its spin lies 2.43 eV higher. Among the states within 0.1 eV of the edge, that vertical distance falls to about 2.33 eV. The other spin's edge lies about 2.20 eV higher.", "The gap of these bands, 0.53 eV, is well under HSE06's, 2.35, so their edges may be other states than the real ones, or have other shapes.", "The remaining notes are on the crystal's structure and ground state.", "The magnetic order is undecided, since the lowest states are too close to rank with confidence.", "A distortion to a lower symmetry strains the crystal by up to 1.8% and shifts atoms by up to 0.06 Å, which is averaged out in the structure that is given.", "Without a U, the gap in r²SCAN of a compound with moments on an open d shell can be several times too narrow.", "The ground state leaves out spin–orbit coupling, which is strong on Rh, and can change or remove the moments, and with them the order and any gap."], "on_the_method": {"known_error": "We have no test on magnets or on bands as narrow as its electrons' and holes', whose masses depend strongly on the functional, and whose real carriers often hop as small polarons."}}, "run_times": {"this_property": ["r²SCAN single point with band energies, 4 runs (9 atoms, 240 k-points, spin-polarised): from 25 s (bands at 107 k-points) to 67 s (bands at 320 k-points) on 16 vCPUs (Intel Xeon), summing to 3.0 min.", "BoltzTraP2, band interpolation and Boltzmann transport (9 atoms, 5 bands, 184 irreducible k-points): 5 s on 4 vCPUs (Intel Xeon).", "Together these used 49 vCPU-minutes."]}}